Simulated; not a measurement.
{"formula": "V3O7", "space_group": "C2/c", "property": "infrared spectrum", "method": {"name": "r²SCAN+U (U = 1 eV on V), from the harmonic vibrations at Γ and the Born charges, with those charges from Berry phases, and with the electronic permittivity in HSE06", "program": "dft", "known_error": "In our tests of r²SCAN on 200 measured infrared and Raman lines of 41 crystals, half of the frequencies were within 1.6% and nine in ten within 7%, soft ones worst, but no intensity was compared with a measurement; none of those tests was on a magnet."}, "notes": ["In our tests HSE06's electronic permittivity was 5% below the measured one in MnO, and 7 to 25% below PBEsol+U's in four oxides.", "By symmetry, the optical modes are 44Ag + 46Bg, seen in Raman spectra alone; and 43Au + 44Bu, seen in infrared spectra alone.", "Only a few kinds of bond are examined in naming a mode's motion, so it may also stretch others.", "The lines are at their harmonic, transverse frequencies. Stability away from Γ wasn't calculated. Intensities are areas, averaged over directions and for a mole of the formula as it's written. A relative one has the largest as 100, and is null where symmetry forbids the line. Brackets give the direction of the field that is absorbed. Only the main shares of the kinetic energy are given.", "The remaining notes are on the crystal's structure and ground state.", "r²SCAN+U can choose the wrong magnetic order, or give one to a crystal that really has none.", "A U can give moments to a compound with one d electron that really has none, as it does the metal SrVO₃, and VO₂, whose ions really pair."], "caution": "Some of these results are doubtful; see the notes after them.", "structure": {"cell": {"a": 22.075, "b": 3.654, "c": 18.294, "beta": 95.71}, "sites": [["V", "4e", 0, 0.1915, 0.25], ["V", "8f", 0.0315, 0.2514, 0.4445], ["V", "8f", 0.1614, 0.2544, 0.2542], ["V", "8f", 0.1702, 0.2454, 0.6241], ["V", "8f", 0.195, 0.186, 0.4404], ["O", "4e", 0, 0.7455, 0.25], ["O", "8f", 0.0026, 0.2481, 0.1405], ["O", "8f", 0.0238, 0.2501, 0.9744], ["O", "8f", 0.0891, 0.251, 0.2668], ["O", "8f", 0.1019, 0.2442, 0.5906], ["O", "8f", 0.1058, 0.2461, 0.4362], ["O", "8f", 0.1722, 0.2467, 0.7311], ["O", "8f", 0.183, 0.2536, 0.1529], ["O", "8f", 0.1929, 0.2603, 0.9396], ["O", "8f", 0.204, 0.2517, 0.3349], ["O", "8f", 0.2137, 0.2528, 0.5483]], "relaxed_in": "r²SCAN+U (U = 1 eV on V)", "starting_structure": "a calculated one from the Materials Project"}, "values": {"infrared_active_lines": 87, "strongest_line_cm-1": 467, "its_intensity_km_per_mol": 1597, "total_intensity_km_per_mol": 14448, "highest_polar_longitudinal_frequency_cm-1": 1101, "lines": [{"frequency_cm-1": 52, "symmetry": "Au (∥ b)", "relative_intensity": 0, "raman_active": false, "kinetic_energy": "V 56%, O 44%"}, {"frequency_cm-1": 57, "symmetry": "Bg", "relative_intensity": null, "raman_active": true, "kinetic_energy": "V 53%, O 47%"}, {"frequency_cm-1": 60, "symmetry": "Ag", "relative_intensity": null, "raman_active": true, "kinetic_energy": "V 63%, O 37%"}, {"frequency_cm-1": 66, "symmetry": "Bu (⊥ b)", "relative_intensity": 0, "raman_active": false, "kinetic_energy": "V 54%, O 46%"}, {"frequency_cm-1": 72, "symmetry": "Bu (⊥ b)", "relative_intensity": 0, "raman_active": false, "kinetic_energy": "V 62%, O 38%"}, {"frequency_cm-1": 74, "symmetry": "Ag", "relative_intensity": null, "raman_active": true, "kinetic_energy": "V 50%, O 50%"}, {"frequency_cm-1": 79, "symmetry": "Bg", "relative_intensity": null, "raman_active": true, "kinetic_energy": "V 66%, O 34%"}, {"frequency_cm-1": 81, "symmetry": "Au (∥ b)", "relative_intensity": 0, "raman_active": false, "kinetic_energy": "V 51%, O 49%"}, {"frequency_cm-1": 83, "symmetry": "Bu (⊥ b)", "relative_intensity": 0, "raman_active": false, "kinetic_energy": "V 68%, O 32%"}, {"frequency_cm-1": 85, "symmetry": "Au (∥ b)", "relative_intensity": 0, "raman_active": false, "kinetic_energy": "V 55%, O 45%"}, {"frequency_cm-1": 93, "symmetry": "Bu (⊥ b)", "relative_intensity": 0, "raman_active": false, "kinetic_energy": "O 54%, V 46%"}, {"frequency_cm-1": 100, "symmetry": "Bg", "relative_intensity": null, "raman_active": true, "kinetic_energy": "V 51%, O 49%"}, {"frequency_cm-1": 107, "symmetry": "Au (∥ b)", "relative_intensity": 0, "raman_active": false, "kinetic_energy": "O 60%, V 40%"}, {"frequency_cm-1": 108, "symmetry": "Bg", "relative_intensity": null, "raman_active": true, "kinetic_energy": "O 60%, V 40%"}, {"frequency_cm-1": 112, "symmetry": "Ag", "relative_intensity": null, "raman_active": true, "kinetic_energy": "O 70%, V 30%"}, {"frequency_cm-1": 114, "symmetry": "Au (∥ b)", "relative_intensity": 2, "raman_active": false, "kinetic_energy": "V 62%, O 38%"}, {"frequency_cm-1": 119, "symmetry": "Bu (⊥ b)", "relative_intensity": 0, "raman_active": false, "kinetic_energy": "V 62%, O 38%"}, {"frequency_cm-1": 121, "symmetry": "Ag", "relative_intensity": null, "raman_active": true, "kinetic_energy": "V 65%, O 35%"}, {"frequency_cm-1": 122, "symmetry": "Bu (⊥ b)", "relative_intensity": 0, "raman_active": false, "kinetic_energy": "O 50%, V 50%"}, {"frequency_cm-1": 128, "symmetry": "Bg", "relative_intensity": null, "raman_active": true, "kinetic_energy": "O 64%, V 36%"}, {"frequency_cm-1": 134, "symmetry": "Ag", "relative_intensity": null, "raman_active": true, "kinetic_energy": "O 56%, V 44%"}, {"frequency_cm-1": 140, "symmetry": "Au (∥ b)", "relative_intensity": 0, "raman_active": false, "kinetic_energy": "V 62%, O 38%"}, {"frequency_cm-1": 145, "symmetry": "Bg", "relative_intensity": null, "raman_active": true, "kinetic_energy": "V 68%, O 32%"}, {"frequency_cm-1": 147, "symmetry": "Ag", "relative_intensity": null, "raman_active": true, "kinetic_energy": "V 64%, O 36%"}, {"frequency_cm-1": 149, "symmetry": "Au (∥ b)", "relative_intensity": 0, "raman_active": false, "kinetic_energy": "V 55%, O 45%"}, {"frequency_cm-1": 152, "symmetry": "Bg", "relative_intensity": null, "raman_active": true, "kinetic_energy": "O 70%, V 30%"}, {"frequency_cm-1": 157, "symmetry": "Ag", "relative_intensity": null, "raman_active": true, "kinetic_energy": "O 62%, V 38%"}, {"frequency_cm-1": 159, "symmetry": "Au (∥ b)", "relative_intensity": 0, "raman_active": false, "kinetic_energy": "O 56%, V 44%"}, {"frequency_cm-1": 161, "symmetry": "Bu (⊥ b)", "relative_intensity": 0, "raman_active": false, "kinetic_energy": "O 72%, V 28%"}, {"frequency_cm-1": 162, "symmetry": "Bg", "relative_intensity": null, "raman_active": true, "kinetic_energy": "V 76%, O 24%"}, {"frequency_cm-1": 164, "symmetry": "Ag", "relative_intensity": null, "raman_active": true, "kinetic_energy": "V 79%, O 21%"}, {"frequency_cm-1": 166, "symmetry": "Bu (⊥ b)", "relative_intensity": 0, "raman_active": false, "kinetic_energy": "O 75%, V 25%"}, {"frequency_cm-1": 167, "symmetry": "Bg", "relative_intensity": null, "raman_active": true, "kinetic_energy": "V 78%, O 22%"}, {"frequency_cm-1": 168, "symmetry": "Bu (⊥ b)", "relative_intensity": 0, "raman_active": false, "kinetic_energy": "V 64%, O 36%"}, {"frequency_cm-1": 170, "symmetry": "Au (∥ b)", "relative_intensity": 2, "raman_active": false, "kinetic_energy": "V 81%, O 19%"}, {"frequency_cm-1": 173, "symmetry": "Bg", "relative_intensity": null, "raman_active": true, "kinetic_energy": "O 59%, V 41%"}, {"frequency_cm-1": 174, "symmetry": "Ag", "relative_intensity": null, "raman_active": true, "kinetic_energy": "V 73%, O 27%"}, {"frequency_cm-1": 177, "symmetry": "Au (∥ b)", "relative_intensity": 0, "raman_active": false, "kinetic_energy": "O 64%, V 36%"}, {"frequency_cm-1": 181, "symmetry": "Ag", "relative_intensity": null, "raman_active": true, "kinetic_energy": "V 54%, O 46%"}, {"frequency_cm-1": 194, "symmetry": "Bu (⊥ b)", "relative_intensity": 0, "raman_active": false, "kinetic_energy": "O 75%, V 25%"}, {"frequency_cm-1": 195, "symmetry": "Ag", "relative_intensity": null, "raman_active": true, "kinetic_energy": "O 83%, V 17%"}, {"frequency_cm-1": 198, "symmetry": "Bg", "relative_intensity": null, "raman_active": true, "kinetic_energy": "O 70%, V 30%"}, {"frequency_cm-1": 199, "symmetry": "Au (∥ b)", "relative_intensity": 0, "raman_active": false, "kinetic_energy": "O 70%, V 30%"}, {"frequency_cm-1": 210, "symmetry": "Bg", "relative_intensity": null, "raman_active": true, "kinetic_energy": "O 87%"}, {"frequency_cm-1": 212, "symmetry": "Au (∥ b)", "relative_intensity": 0, "raman_active": false, "kinetic_energy": "O 80%, V 20%"}, {"frequency_cm-1": 219, "symmetry": "Ag", "relative_intensity": null, "raman_active": true, "kinetic_energy": "O 79%, V 21%"}, {"frequency_cm-1": 228, "symmetry": "Bu (⊥ b)", "relative_intensity": 3, "raman_active": false, "kinetic_energy": "O 83%, V 17%"}, {"frequency_cm-1": 230, "symmetry": "Ag", "relative_intensity": null, "raman_active": true, "kinetic_energy": "O 87%"}, {"frequency_cm-1": 231, "symmetry": "Bg", "relative_intensity": null, "raman_active": true, "kinetic_energy": "O 83%, V 17%"}, {"frequency_cm-1": 233, "symmetry": "Bu (⊥ b)", "relative_intensity": 10, "raman_active": false, "kinetic_energy": "O 76%, V 24%"}, {"frequency_cm-1": 237, "symmetry": "Bg", "relative_intensity": null, "raman_active": true, "kinetic_energy": "O 76%, V 24%"}, {"frequency_cm-1": 241, "symmetry": "Bg", "relative_intensity": null, "raman_active": true, "kinetic_energy": "O 69%, V 31%"}, {"frequency_cm-1": 243, "symmetry": "Bu (⊥ b)", "relative_intensity": 16, "raman_active": false, "kinetic_energy": "O 67%, V 33%"}, {"frequency_cm-1": 243, "symmetry": "Au (∥ b)", "relative_intensity": 3, "raman_active": false, "kinetic_energy": "O 82%, V 18%"}, {"frequency_cm-1": 254, "symmetry": "Ag", "relative_intensity": null, "raman_active": true, "kinetic_energy": "O 81%, V 19%"}, {"frequency_cm-1": 256, "symmetry": "Bu (⊥ b)", "relative_intensity": 14, "raman_active": false, "kinetic_energy": "O 61%, V 39%"}, {"frequency_cm-1": 257, "symmetry": "Bg", "relative_intensity": null, "raman_active": true, "kinetic_energy": "O 72%, V 28%"}, {"frequency_cm-1": 259, "symmetry": "Au (∥ b)", "relative_intensity": 1, "raman_active": false, "kinetic_energy": "O 74%, V 26%"}, {"frequency_cm-1": 266, "symmetry": "Bu (⊥ b)", "relative_intensity": 2, "raman_active": false, "kinetic_energy": "O 82%, V 18%"}, {"frequency_cm-1": 267, "symmetry": "Bg", "relative_intensity": null, "raman_active": true, "kinetic_energy": "O 78%, V 22%"}, {"frequency_cm-1": 267, "symmetry": "Ag", "relative_intensity": null, "raman_active": true, "kinetic_energy": "O 79%, V 21%"}, {"frequency_cm-1": 268, "symmetry": "Au (∥ b)", "relative_intensity": 2, "raman_active": false, "kinetic_energy": "O 75%, V 25%"}, {"frequency_cm-1": 269, "symmetry": "Bu (⊥ b)", "relative_intensity": 3, "raman_active": false, "kinetic_energy": "O 84%, V 16%"}, {"frequency_cm-1": 274, "symmetry": "Bg", "relative_intensity": null, "raman_active": true, "kinetic_energy": "O 77%, V 23%"}, {"frequency_cm-1": 275, "symmetry": "Bu (⊥ b)", "relative_intensity": 5, "raman_active": false, "kinetic_energy": "O 65%, V 35%"}, {"frequency_cm-1": 277, "symmetry": "Ag", "relative_intensity": null, "raman_active": true, "kinetic_energy": "O 73%, V 27%"}, {"frequency_cm-1": 278, "symmetry": "Au (∥ b)", "relative_intensity": 2, "raman_active": false, "kinetic_energy": "O 63%, V 37%"}, {"frequency_cm-1": 278, "symmetry": "Bu (⊥ b)", "relative_intensity": 16, "raman_active": false, "kinetic_energy": "O 60%, V 40%"}, {"frequency_cm-1": 282, "symmetry": "Au (∥ b)", "relative_intensity": 0, "raman_active": false, "kinetic_energy": "O 95%"}, {"frequency_cm-1": 283, "symmetry": "Ag", "relative_intensity": null, "raman_active": true, "kinetic_energy": "O 96%"}, {"frequency_cm-1": 287, "symmetry": "Bu (⊥ b)", "relative_intensity": 4, "raman_active": false, "kinetic_energy": "O 83%, V 17%"}, {"frequency_cm-1": 287, "symmetry": "Bg", "relative_intensity": null, "raman_active": true, "kinetic_energy": "O 85%, V 15%"}, {"frequency_cm-1": 288, "symmetry": "Bu (⊥ b)", "relative_intensity": 1, "raman_active": false, "kinetic_energy": "O 93%"}, {"frequency_cm-1": 288, "symmetry": "Bg", "relative_intensity": null, "raman_active": true, "kinetic_energy": "O 92%"}, {"frequency_cm-1": 289, "symmetry": "Au (∥ b)", "relative_intensity": 17, "raman_active": false, "kinetic_energy": "O 92%"}, {"frequency_cm-1": 289, "symmetry": "Bu (⊥ b)", "relative_intensity": 1, "raman_active": false, "kinetic_energy": "O 94%"}, {"frequency_cm-1": 291, "symmetry": "Ag", "relative_intensity": null, "raman_active": true, "kinetic_energy": "O 74%, V 26%"}, {"frequency_cm-1": 293, "symmetry": "Au (∥ b)", "relative_intensity": 0, "raman_active": false, "kinetic_energy": "O 85%"}, {"frequency_cm-1": 293, "symmetry": "Ag", "relative_intensity": null, "raman_active": true, "kinetic_energy": "O 87%"}, {"frequency_cm-1": 294, "symmetry": "Bg", "relative_intensity": null, "raman_active": true, "kinetic_energy": "O 88%"}, {"frequency_cm-1": 300, "symmetry": "Bg", "relative_intensity": null, "raman_active": true, "kinetic_energy": "O 70%, V 30%"}, {"frequency_cm-1": 302, "symmetry": "Bg", "relative_intensity": null, "raman_active": true, "kinetic_energy": "O 90%"}, {"frequency_cm-1": 302, "symmetry": "Ag", "relative_intensity": null, "raman_active": true, "kinetic_energy": "O 74%, V 26%"}, {"frequency_cm-1": 304, "symmetry": "Au (∥ b)", "relative_intensity": 0, "raman_active": false, "kinetic_energy": "O 80%, V 20%"}, {"frequency_cm-1": 308, "symmetry": "Ag", "relative_intensity": null, "raman_active": true, "kinetic_energy": "O 84%, V 16%"}, {"frequency_cm-1": 311, "symmetry": "Bu (⊥ b)", "relative_intensity": 9, "raman_active": false, "kinetic_energy": "O 61%, V 39%"}, {"frequency_cm-1": 314, "symmetry": "Bu (⊥ b)", "relative_intensity": 3, "raman_active": false, "kinetic_energy": "O 73%, V 27%"}, {"frequency_cm-1": 318, "symmetry": "Ag", "relative_intensity": null, "raman_active": true, "kinetic_energy": "O 66%, V 34%"}, {"frequency_cm-1": 318, "symmetry": "Bg", "relative_intensity": null, "raman_active": true, "kinetic_energy": "O 67%, V 33%"}, {"frequency_cm-1": 319, "symmetry": "Au (∥ b)", "relative_intensity": 0, "raman_active": false, "kinetic_energy": "O 62%, V 38%"}, {"frequency_cm-1": 325, "symmetry": "Bg", "relative_intensity": null, "raman_active": true, "kinetic_energy": "O 72%, V 28%"}, {"frequency_cm-1": 327, "symmetry": "Au (∥ b)", "relative_intensity": 25, "raman_active": false, "kinetic_energy": "O 73%, V 27%"}, {"frequency_cm-1": 330, "symmetry": "Bg", "relative_intensity": null, "raman_active": true, "kinetic_energy": "O 52%, V 48%"}, {"frequency_cm-1": 330, "symmetry": "Bu (⊥ b)", "relative_intensity": 19, "raman_active": false, "kinetic_energy": "O 52%, V 48%"}, {"frequency_cm-1": 331, "symmetry": "Ag", "relative_intensity": null, "raman_active": true, "kinetic_energy": "O 64%, V 36%"}, {"frequency_cm-1": 333, "symmetry": "Ag", "relative_intensity": null, "raman_active": true, "kinetic_energy": "O 51%, V 49%"}, {"frequency_cm-1": 334, "symmetry": "Bg", "relative_intensity": null, "raman_active": true, "kinetic_energy": "V 55%, O 45%"}, {"frequency_cm-1": 340, "symmetry": "Bu (⊥ b)", "relative_intensity": 4, "raman_active": false, "kinetic_energy": "O 74%, V 26%"}, {"frequency_cm-1": 340, "symmetry": "Au (∥ b)", "relative_intensity": 73, "raman_active": false, "kinetic_energy": "O 74%, V 26%"}, {"frequency_cm-1": 349, "symmetry": "Ag", "relative_intensity": null, "raman_active": true, "kinetic_energy": "O 68%, V 32%"}, {"frequency_cm-1": 355, "symmetry": "Au (∥ b)", "relative_intensity": 1, "raman_active": false, "kinetic_energy": "O 86%"}, {"frequency_cm-1": 361, "symmetry": "Ag", "relative_intensity": null, "raman_active": true, "kinetic_energy": "O 63%, V 37%"}, {"frequency_cm-1": 371, "symmetry": "Bu (⊥ b)", "relative_intensity": 0, "raman_active": false, "kinetic_energy": "O 88%"}, {"frequency_cm-1": 372, "symmetry": "Bg", "relative_intensity": null, "raman_active": true, "kinetic_energy": "O 52%, V 48%"}, {"frequency_cm-1": 375, "symmetry": "Au (∥ b)", "relative_intensity": 0, "raman_active": false, "kinetic_energy": "O 84%, V 16%"}, {"frequency_cm-1": 393, "symmetry": "Bu (⊥ b)", "relative_intensity": 6, "raman_active": false, "kinetic_energy": "O 50%, V 50%"}, {"frequency_cm-1": 401, "symmetry": "Ag", "relative_intensity": null, "raman_active": true, "kinetic_energy": "V 54%, O 46%"}, {"frequency_cm-1": 404, "symmetry": "Bu (⊥ b)", "relative_intensity": 0, "raman_active": false, "kinetic_energy": "O 88%"}, {"frequency_cm-1": 404, "symmetry": "Au (∥ b)", "relative_intensity": 30, "raman_active": false, "kinetic_energy": "O 92%"}, {"frequency_cm-1": 404, "symmetry": "Bu (⊥ b)", "relative_intensity": 3, "raman_active": false, "kinetic_energy": "O 80%, V 20%"}, {"frequency_cm-1": 405, "symmetry": "Bg", "relative_intensity": null, "raman_active": true, "kinetic_energy": "O 73%, V 27%"}, {"frequency_cm-1": 407, "symmetry": "Au (∥ b)", "relative_intensity": 7, "raman_active": false, "kinetic_energy": "O 84%, V 16%"}, {"frequency_cm-1": 412, "symmetry": "Bu (⊥ b)", "relative_intensity": 10, "raman_active": false, "kinetic_energy": "O 81%, V 19%"}, {"frequency_cm-1": 415, "symmetry": "Bg", "relative_intensity": null, "raman_active": true, "kinetic_energy": "O 55%, V 45%"}, {"frequency_cm-1": 425, "symmetry": "Bg", "relative_intensity": null, "raman_active": true, "kinetic_energy": "V 53%, O 47%"}, {"frequency_cm-1": 436, "symmetry": "Au (∥ b)", "relative_intensity": 0, "raman_active": false, "kinetic_energy": "V 65%, O 35%"}, {"frequency_cm-1": 441, "symmetry": "Bu (⊥ b)", "relative_intensity": 7, "raman_active": false, "kinetic_energy": "O 55%, V 45%"}, {"frequency_cm-1": 442, "symmetry": "Ag", "relative_intensity": null, "raman_active": true, "kinetic_energy": "O 52%, V 48%"}, {"frequency_cm-1": 454, "symmetry": "Ag", "relative_intensity": null, "raman_active": true, "kinetic_energy": "O 74%, V 26%"}, {"frequency_cm-1": 461, "symmetry": "Au (∥ b)", "relative_intensity": 12, "raman_active": false, "kinetic_energy": "O 67%, V 33%"}, {"frequency_cm-1": 463, "symmetry": "Bg", "relative_intensity": null, "raman_active": true, "kinetic_energy": "O 81%, V 19%"}, {"frequency_cm-1": 464, "symmetry": "Bu (⊥ b)", "relative_intensity": 0, "raman_active": false, "kinetic_energy": "O 90%"}, {"frequency_cm-1": 465, "symmetry": "Bg", "relative_intensity": null, "raman_active": true, "kinetic_energy": "O 57%, V 43%"}, {"frequency_cm-1": 466, "symmetry": "Ag", "relative_intensity": null, "raman_active": true, "kinetic_energy": "O 90%"}, {"frequency_cm-1": 467, "symmetry": "Au (∥ b)", "relative_intensity": 100, "raman_active": false, "kinetic_energy": "O 87%"}, {"frequency_cm-1": 489, "symmetry": "Ag", "relative_intensity": null, "raman_active": true, "kinetic_energy": "O 92%"}, {"frequency_cm-1": 491, "symmetry": "Bg", "relative_intensity": null, "raman_active": true, "kinetic_energy": "O 89%"}, {"frequency_cm-1": 503, "symmetry": "Au (∥ b)", "relative_intensity": 0, "raman_active": false, "kinetic_energy": "O 87%"}, {"frequency_cm-1": 514, "symmetry": "Bu (⊥ b)", "relative_intensity": 26, "raman_active": false, "kinetic_energy": "O 88%"}, {"frequency_cm-1": 527, "symmetry": "Ag", "relative_intensity": null, "raman_active": true, "kinetic_energy": "O 100%"}, {"frequency_cm-1": 527, "symmetry": "Bg", "relative_intensity": null, "raman_active": true, "kinetic_energy": "O 99%"}, {"frequency_cm-1": 554, "symmetry": "Au (∥ b)", "relative_intensity": 0, "raman_active": false, "kinetic_energy": "O 91%"}, {"frequency_cm-1": 556, "symmetry": "Ag", "relative_intensity": null, "raman_active": true, "kinetic_energy": "O 94%"}, {"frequency_cm-1": 558, "symmetry": "Bg", "relative_intensity": null, "raman_active": true, "kinetic_energy": "O 96%"}, {"frequency_cm-1": 559, "symmetry": "Bu (⊥ b)", "relative_intensity": 7, "raman_active": false, "kinetic_energy": "O 92%"}, {"frequency_cm-1": 575, "symmetry": "Au (∥ b)", "relative_intensity": 0, "raman_active": false, "kinetic_energy": "O 71%, V 29%"}, {"frequency_cm-1": 596, "symmetry": "Bu (⊥ b)", "relative_intensity": 22, "raman_active": false, "kinetic_energy": "O 66%, V 34%"}, {"frequency_cm-1": 612, "symmetry": "Ag", "relative_intensity": null, "raman_active": true, "kinetic_energy": "O 66%, V 34%"}, {"frequency_cm-1": 615, "symmetry": "Bu (⊥ b)", "relative_intensity": 29, "raman_active": false, "kinetic_energy": "O 61%, V 39%"}, {"frequency_cm-1": 633, "symmetry": "Au (∥ b)", "relative_intensity": 0, "raman_active": false, "kinetic_energy": "O 76%, V 24%"}, {"frequency_cm-1": 635, "symmetry": "Bg", "relative_intensity": null, "raman_active": true, "kinetic_energy": "O 72%, V 28%"}, {"frequency_cm-1": 671, "symmetry": "Bg", "relative_intensity": null, "raman_active": true, "kinetic_energy": "O 99%"}, {"frequency_cm-1": 671, "symmetry": "Ag", "relative_intensity": null, "raman_active": true, "kinetic_energy": "O 99%"}, {"frequency_cm-1": 711, "symmetry": "Ag", "relative_intensity": null, "raman_active": true, "kinetic_energy": "O 99%"}, {"frequency_cm-1": 711, "symmetry": "Au (∥ b)", "relative_intensity": 0, "raman_active": false, "kinetic_energy": "O 99%"}, {"frequency_cm-1": 712, "symmetry": "Bu (⊥ b)", "relative_intensity": 0, "raman_active": false, "kinetic_energy": "O 99%"}, {"frequency_cm-1": 712, "symmetry": "Bg", "relative_intensity": null, "raman_active": true, "kinetic_energy": "O 99%"}, {"frequency_cm-1": 721, "symmetry": "Bu (⊥ b)", "relative_intensity": 58, "raman_active": false, "kinetic_energy": "O 86%", "motion": "stretches V–O"}, {"frequency_cm-1": 758, "symmetry": "Au (∥ b)", "relative_intensity": 0, "raman_active": false, "kinetic_energy": "O 81%, V 19%", "motion": "stretches V–O"}, {"frequency_cm-1": 788, "symmetry": "Ag", "relative_intensity": null, "raman_active": true, "kinetic_energy": "O 82%, V 18%", "motion": "stretches V–O"}, {"frequency_cm-1": 788, "symmetry": "Au (∥ b)", "relative_intensity": 39, "raman_active": false, "kinetic_energy": "O 81%, V 19%", "motion": "stretches V–O"}, {"frequency_cm-1": 794, "symmetry": "Ag", "relative_intensity": null, "raman_active": true, "kinetic_energy": "O 85%", "motion": "stretches V–O"}, {"frequency_cm-1": 798, "symmetry": "Bg", "relative_intensity": null, "raman_active": true, "kinetic_energy": "O 81%, V 19%", "motion": "stretches V–O"}, {"frequency_cm-1": 799, "symmetry": "Bu (⊥ b)", "relative_intensity": 0, "raman_active": false, "kinetic_energy": "O 82%, V 18%", "motion": "stretches V–O"}, {"frequency_cm-1": 799, "symmetry": "Au (∥ b)", "relative_intensity": 100, "raman_active": false, "kinetic_energy": "O 82%, V 18%", "motion": "stretches V–O"}, {"frequency_cm-1": 803, "symmetry": "Ag", "relative_intensity": null, "raman_active": true, "kinetic_energy": "O 83%, V 17%", "motion": "stretches V–O"}, {"frequency_cm-1": 807, "symmetry": "Bg", "relative_intensity": null, "raman_active": true, "kinetic_energy": "O 81%, V 19%", "motion": "stretches V–O"}, {"frequency_cm-1": 854, "symmetry": "Bu (⊥ b)", "relative_intensity": 73, "raman_active": false, "kinetic_energy": "O 74%, V 26%", "motion": "stretches V–O"}, {"frequency_cm-1": 856, "symmetry": "Ag", "relative_intensity": null, "raman_active": true, "kinetic_energy": "O 71%, V 29%", "motion": "stretches V–O"}, {"frequency_cm-1": 860, "symmetry": "Au (∥ b)", "relative_intensity": 0, "raman_active": false, "kinetic_energy": "O 74%, V 26%", "motion": "stretches V–O"}, {"frequency_cm-1": 865, "symmetry": "Bg", "relative_intensity": null, "raman_active": true, "kinetic_energy": "O 71%, V 29%", "motion": "stretches V–O"}, {"frequency_cm-1": 888, "symmetry": "Bu (⊥ b)", "relative_intensity": 11, "raman_active": false, "kinetic_energy": "O 75%, V 25%", "motion": "stretches V–O"}, {"frequency_cm-1": 907, "symmetry": "Au (∥ b)", "relative_intensity": 0, "raman_active": false, "kinetic_energy": "O 84%, V 16%", "motion": "stretches V–O"}, {"frequency_cm-1": 911, "symmetry": "Bu (⊥ b)", "relative_intensity": 83, "raman_active": false, "kinetic_energy": "O 78%, V 22%", "motion": "stretches V–O"}, {"frequency_cm-1": 938, "symmetry": "Ag", "relative_intensity": null, "raman_active": true, "kinetic_energy": "O 80%, V 20%", "motion": "stretches V–O"}, {"frequency_cm-1": 938, "symmetry": "Bg", "relative_intensity": null, "raman_active": true, "kinetic_energy": "O 74%, V 26%", "motion": "stretches V–O"}, {"frequency_cm-1": 947, "symmetry": "Au (∥ b)", "relative_intensity": 0, "raman_active": false, "kinetic_energy": "O 79%, V 21%", "motion": "stretches V–O"}, {"frequency_cm-1": 960, "symmetry": "Bu (⊥ b)", "relative_intensity": 24, "raman_active": false, "kinetic_energy": "O 83%, V 17%", "motion": "stretches V–O"}, {"frequency_cm-1": 962, "symmetry": "Bg", "relative_intensity": null, "raman_active": true, "kinetic_energy": "O 82%, V 18%", "motion": "stretches V–O"}, {"frequency_cm-1": 963, "symmetry": "Ag", "relative_intensity": null, "raman_active": true, "kinetic_energy": "O 83%, V 17%", "motion": "stretches V–O"}, {"frequency_cm-1": 976, "symmetry": "Bg", "relative_intensity": null, "raman_active": true, "kinetic_energy": "O 82%, V 18%", "motion": "stretches V–O"}, {"frequency_cm-1": 1023, "symmetry": "Au (∥ b)", "relative_intensity": 0, "raman_active": false, "kinetic_energy": "O 79%, V 21%", "motion": "stretches V–O"}, {"frequency_cm-1": 1023, "symmetry": "Ag", "relative_intensity": null, "raman_active": true, "kinetic_energy": "O 78%, V 22%", "motion": "stretches V–O"}, {"frequency_cm-1": 1081, "symmetry": "Bu (⊥ b)", "relative_intensity": 12, "raman_active": false, "kinetic_energy": "O 75%, V 25%", "motion": "stretches V–O"}, {"frequency_cm-1": 1087, "symmetry": "Au (∥ b)", "relative_intensity": 0, "raman_active": false, "kinetic_energy": "O 74%, V 26%", "motion": "stretches V–O"}, {"frequency_cm-1": 1088, "symmetry": "Bg", "relative_intensity": null, "raman_active": true, "kinetic_energy": "O 75%, V 25%", "motion": "stretches V–O"}, {"frequency_cm-1": 1095, "symmetry": "Ag", "relative_intensity": null, "raman_active": true, "kinetic_energy": "O 75%, V 25%", "motion": "stretches V–O"}]}, "ground_state": {"method": "r²SCAN+U", "program": "dft", "energy_above_hull_meV_per_atom": 1, "magnetic_order": "ferromagnetic", "kind_of_order_is_decided_in_this_method": false}, "notes_on_the_results": {"notes": ["Those differ slightly, which adds to the error of any difference between the runs, and can by itself fail a check.", "The second strongest line, at 799 cm⁻¹, is 100% as strong as the strongest, so a small error could make them change places.", "The Born charges, as means over directions and each element's atoms, are 5.09 for V and −2.18 for O. A line's dipole needn't follow from the mean Born charges, since their principal values run from 3.08 to 6.45 for V and from −5.16 to −0.43 for O.", "The remaining notes are on the crystal's structure and ground state.", "The magnetic order is undecided, since the lowest states are too close to rank with confidence.", "The gap depends on the order: in r²SCAN+U and on the same k-points, another state, with opposed spins and no net moment, has a gap that is 0.07 eV wider."]}, "run_times": {"this_property": ["r²SCAN+U finite-difference Γ-point phonons with their ground state (60 atoms, 40 k-points, spin-polarised): 1.7 h on 16 vCPUs (AMD EPYC).", "r²SCAN+U single point with Berry-phase polarisation, 71 runs (60 atoms, 200 k-points, spin-polarised): 3.0 to 13 min each on 16 vCPUs (AMD EPYC), summing to 12 h.", "r²SCAN+U single point with Berry-phase polarisation, 17 runs (60 atoms, 200 k-points, spin-polarised): 5.2 to 7.0 min each on 32 vCPUs (AMD EPYC), summing to 1.7 h.", "r²SCAN+U single point with Berry-phase polarisation, 3 runs (60 atoms, 200 k-points, spin-polarised): 39 to 55 min each on 32 vCPUs (Intel Xeon), summing to 2.4 h.", "HSE06 single point (60 atoms, 12 k-points, spin-polarised): 36 min on 16 vCPUs (AMD EPYC).", "HSE06 DFPT permittivity and Born charges with their ground state (60 atoms, 12 k-points, further k-points of its own for the field's response, spin-polarised): 41 min on 32 vCPUs (AMD EPYC).", "Together these used 377 vCPU-hours."]}}